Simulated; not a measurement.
{"material": "amorphous Ba₀.₆Sc₀.₄O₁.₂ on GaN", "family": "amorphous insulators on GaN and silicon carbide", "design": {"channel": "GaN", "host": "Ba", "guest": "Sc", "share": 0.4, "nitrogen": 0}, "what": "one periodic stack of amorphous Ba₀.₆Sc₀.₄O₁.₂ and GaN(0001), with two interfaces", "formula": "Ba27Ga120Sc18H18N120O63", "method": "Quenched from the melt with the learned potential PET-MAD, and partly relaxed in r²SCAN with the channel's inner planes held. The barriers use this stack's line-up, HSE06 edges for the channel, and dielectric-dependent PBE0 edges for the vibrating glass. The channel is two mirrored halves, whose backs are capped with hydrogen and face each other across a gap.", "check_against_measurements": {"summary": "Barriers for holes were compared with 18 photoemission values from three groups, mostly of simple oxides on GaN. A change of insulator within one group's values was 0.63 eV off, against 1.03 eV for predicting no change, but among the metal oxides alone it was hardly better than predicting no change. Barriers for electrons failed the same check (1.6 eV off, no better than no change), and oxynitrides, the interface's own dipole and the other properties are unchecked.", "properties": {"barrier for holes": {"bar": "missed, with an error in a change of 0.63 eV, where 0.5 was allowed and predicting no change gives 1.03", "least_change_taken_as_resolved": "0.65 eV"}}, "failed": {"barrier for electrons": "an error in a change of 1.63 eV, against a bar of 0.50 and 1.60 for predicting no change"}}, "known_limit": "Against 12 measured cases on GaN and SiC, ten of this method's conduction edges were within about 0.8 eV, as often high as low. MgO's was about 3 eV too low, and that of an oxide of Al and Ti 1.5 eV too high. So a change in the barrier for electrons between insulators was no better than predicting none.", "caveats": ["By our own rule, a cell is partly crystallised if its cations' strongest Bragg peak is over half a perfect crystal's. Glassy ones have 0.15 to 0.4 of it, and some lie between.", "The hybrid's gaps of these glasses can miss those of real films by about 2 eV either way. Silica's is 9.9 eV against a measured 8.9 (Afanas'ev and Stesmans, 2000), and MgO's barriers on GaN are 2.3 eV for holes and 0.1 for electrons, against a measured 1.2 and 2.8 (Supardan and colleagues, 2019)."], "quench_ps": 13.8, "partly_crystallised": false, "strongest_bragg_peak_of_the_cations": 0.286, "barriers_ev": {"electrons": 0.912, "holes": 0.71}, "r2scan_gap_at_one_k_point_ev": 2.137, "largest_force_left_ev_angstrom": 0.083, "structure_from_learned_potential": {"lattice_angstrom": [[9.567, 5.524, 0.0], [-9.567, 5.524, 0.0], [0.0, 0.0, 50.971]], "sites_fractional": [["Ga", 0.9809, 0.4843, 0.5514], ["Ga", 0.1696, 0.8369, 0.5523], ["Ga", 0.9989, 0.0054, 0.5518], ["Ga", 0.1764, 0.3397, 0.5518], ["Ga", 0.329, 0.6696, 0.5524], ["Ga", 0.333, 0.1685, 0.5441], ["Ga", 0.5031, 0.5077, 0.5534], ["Ga", 0.6642, 0.8404, 0.5526], ["Ga", 0.5068, 0.0242, 0.5485], ["Ga", 0.6578, 0.3148, 0.5493], ["Ga", 0.831, 0.6683, 0.553], ["Ga", 0.8411, 0.1676, 0.5425], ["N", 0.1554, 0.6597, 0.5399], ["N", 0.3329, 0.0026, 0.5363], ["N", 0.1678, 0.1707, 0.5375], ["N", 0.3396, 0.5084, 0.5383], ["N", 0.4963, 0.8443, 0.54], ["N", 0.5006, 0.3382, 0.5387], ["N", 0.6664, 0.6734, 0.5392], ["N", 0.8308, 0.9965, 0.5368], ["N", 0.6781, 0.1689, 0.5337], ["N", 0.8202, 0.4952, 0.5385], ["N", 0.0004, 0.8361, 0.5396], ["N", 0.0081, 0.3347, 0.5373], ["Ga", 0.1654, 0.6657, 0.5008], ["Ga", 0.3323, 0.9983, 0.4983], ["Ga", 0.165, 0.1671, 0.499], ["Ga", 0.335, 0.5017, 0.5003], ["Ga", 0.4996, 0.834, 0.5006], ["Ga", 0.5016, 0.3366, 0.4992], ["Ga", 0.6669, 0.6674, 0.5007], ["Ga", 0.8325, 0.9968, 0.4986], ["Ga", 0.6669, 0.1669, 0.4967], ["Ga", 0.8322, 0.5006, 0.5001], ["Ga", 0.9999, 0.8331, 0.5008], ["Ga", 0.0034, 0.3361, 0.4987], ["N", 0.0, 0.5, 0.487], ["N", 0.1667, 0.8333, 0.487], ["N", 0.0, 0.0, 0.487], ["N", 0.1667, 0.3333, 0.487], ["N", 0.3333, 0.6667, 0.487], ["N", 0.3333, 0.1667, 0.487], ["N", 0.5, 0.5, 0.487], ["N", 0.6667, 0.8333, 0.487], ["N", 0.5, 0.0, 0.487], ["N", 0.6667, 0.3333, 0.487], ["N", 0.8333, 0.6667, 0.487], ["N", 0.8333, 0.1667, 0.487], ["Ga", 0.0, 0.5, 0.4486], ["Ga", 0.1667, 0.8333, 0.4486], ["Ga", 0.0, 0.0, 0.4486], ["Ga", 0.1667, 0.3333, 0.4486], ["Ga", 0.3333, 0.6667, 0.4486], ["Ga", 0.3333, 0.1667, 0.4486], ["Ga", 0.5, 0.5, 0.4486], ["Ga", 0.6667, 0.8333, 0.4486], ["Ga", 0.5, 0.0, 0.4486], ["Ga", 0.6667, 0.3333, 0.4486], ["Ga", 0.8333, 0.6667, 0.4486], ["Ga", 0.8333, 0.1667, 0.4486], ["N", 0.1667, 0.6667, 0.436], ["N", 0.3333, 1.0, 0.436], ["N", 0.1667, 0.1667, 0.436], ["N", 0.3333, 0.5, 0.436], ["N", 0.5, 0.8333, 0.436], ["N", 0.5, 0.3333, 0.436], ["N", 0.6667, 0.6667, 0.436], ["N", 0.8333, 1.0, 0.436], ["N", 0.6667, 0.1667, 0.436], ["N", 0.8333, 0.5, 0.436], ["N", 0.0, 0.8333, 0.436], ["N", 1.0, 0.3333, 0.436], ["Ga", 0.1667, 0.6667, 0.3976], ["Ga", 0.3333, 1.0, 0.3976], ["Ga", 0.1667, 0.1667, 0.3976], ["Ga", 0.3333, 0.5, 0.3976], ["Ga", 0.5, 0.8333, 0.3976], ["Ga", 0.5, 0.3333, 0.3976], ["Ga", 0.6667, 0.6667, 0.3976], ["Ga", 0.8333, 1.0, 0.3976], ["Ga", 0.6667, 0.1667, 0.3976], ["Ga", 0.8333, 0.5, 0.3976], ["Ga", 0.0, 0.8333, 0.3976], ["Ga", 1.0, 0.3333, 0.3976], ["N", 0.0, 0.5, 0.385], ["N", 0.1667, 0.8333, 0.385], ["N", 0.0, 0.0, 0.385], ["N", 0.1667, 0.3333, 0.385], ["N", 0.3333, 0.6667, 0.385], ["N", 0.3333, 0.1667, 0.385], ["N", 0.5, 0.5, 0.385], ["N", 0.6667, 0.8333, 0.385], ["N", 0.5, 0.0, 0.385], ["N", 0.6667, 0.3333, 0.385], ["N", 0.8333, 0.6667, 0.385], ["N", 0.8333, 0.1667, 0.385], ["Ga", 0.0, 0.5, 0.3466], ["Ga", 0.1667, 0.8333, 0.3466], ["Ga", 0.0, 0.0, 0.3466], ["Ga", 0.1667, 0.3333, 0.3466], ["Ga", 0.3333, 0.6667, 0.3466], ["Ga", 0.3333, 0.1667, 0.3466], ["Ga", 0.5, 0.5, 0.3466], ["Ga", 0.6667, 0.8333, 0.3466], ["Ga", 0.5, 0.0, 0.3466], ["Ga", 0.6667, 0.3333, 0.3466], ["Ga", 0.8333, 0.6667, 0.3466], ["Ga", 0.8333, 0.1667, 0.3466], ["N", 0.1667, 0.6667, 0.3341], ["N", 0.3333, 1.0, 0.3341], ["N", 0.1667, 0.1667, 0.3341], ["N", 0.3333, 0.5, 0.3341], ["N", 0.5, 0.8333, 0.3341], ["N", 0.5, 0.3333, 0.3341], ["N", 0.6667, 0.6667, 0.3341], ["N", 0.8333, 1.0, 0.3341], ["N", 0.6667, 0.1667, 0.3341], ["N", 0.8333, 0.5, 0.3341], ["N", 0.0, 0.8333, 0.3341], ["N", 1.0, 0.3333, 0.3341], ["H", 0.3333, 1.0, 0.3141], ["H", 0.1667, 0.1667, 0.3141], ["H", 0.3333, 0.5, 0.3141], ["H", 0.5, 0.8333, 0.3141], ["H", 0.6667, 0.6667, 0.3141], ["H", 0.6667, 0.1667, 0.3141], ["H", 0.8333, 0.5, 0.3141], ["H", 0.0, 0.8333, 0.3141], ["H", 1.0, 0.3333, 0.3141], ["Ga", 0.0014, 0.5007, 0.9982], ["Ga", 0.1663, 0.8371, 0.999], ["Ga", 0.9994, 0.9987, 0.9989], ["Ga", 0.1639, 0.3301, 0.9987], ["Ga", 0.3315, 0.6664, 0.0087], ["Ga", 0.3343, 0.1627, 0.9999], ["Ga", 0.5018, 0.4975, 0.0], ["Ga", 0.666, 0.8322, 0.9991], ["Ga", 0.5001, 0.0002, 0.0001], ["Ga", 0.6671, 0.3318, 0.9994], ["Ga", 0.8338, 0.665, 0.999], ["Ga", 0.8332, 0.1648, 0.9991], ["N", 0.1645, 0.6679, 0.0125], ["N", 0.3336, 0.9981, 0.0132], ["N", 0.1668, 0.1655, 0.012], ["N", 0.332, 0.4976, 0.0122], ["N", 0.501, 0.8327, 0.013], ["N", 0.5003, 0.331, 0.0127], ["N", 0.6661, 0.666, 0.0121], ["N", 0.8311, 0.9981, 0.0123], ["N", 0.6674, 0.1654, 0.0124], ["N", 0.8356, 0.5002, 0.0122], ["N", 0.9984, 0.8323, 0.0122], ["N", 0.0009, 0.334, 0.0119], ["Ga", 0.1632, 0.6668, 0.0516], ["Ga", 0.3333, 0.9999, 0.051], ["Ga", 0.1665, 0.1659, 0.0504], ["Ga", 0.3331, 0.4968, 0.0516], ["Ga", 0.5031, 0.836, 0.0519], ["Ga", 0.5003, 0.3324, 0.0508], ["Ga", 0.6673, 0.6669, 0.0505], ["Ga", 0.8336, 0.0002, 0.0505], ["Ga", 0.6675, 0.1672, 0.0506], ["Ga", 0.8335, 0.5002, 0.0504], ["Ga", 0.9994, 0.8334, 0.0504], ["Ga", 1.0, 0.3334, 0.0503], ["N", 0.0, 0.5, 0.0635], ["N", 0.1667, 0.8333, 0.0635], ["N", 0.0, 0.0, 0.0635], ["N", 0.1667, 0.3333, 0.0635], ["N", 0.3333, 0.6667, 0.0635], ["N", 0.3333, 0.1667, 0.0635], ["N", 0.5, 0.5, 0.0635], ["N", 0.6667, 0.8333, 0.0635], ["N", 0.5, 0.0, 0.0635], ["N", 0.6667, 0.3333, 0.0635], ["N", 0.8333, 0.6667, 0.0635], ["N", 0.8333, 0.1667, 0.0635], ["Ga", 0.0, 0.5, 0.1019], ["Ga", 0.1667, 0.8333, 0.1019], ["Ga", 0.0, 0.0, 0.1019], ["Ga", 0.1667, 0.3333, 0.1019], ["Ga", 0.3333, 0.6667, 0.1019], ["Ga", 0.3333, 0.1667, 0.1019], ["Ga", 0.5, 0.5, 0.1019], ["Ga", 0.6667, 0.8333, 0.1019], ["Ga", 0.5, 0.0, 0.1019], ["Ga", 0.6667, 0.3333, 0.1019], ["Ga", 0.8333, 0.6667, 0.1019], ["Ga", 0.8333, 0.1667, 0.1019], ["N", 0.1667, 0.6667, 0.1145], ["N", 0.3333, 1.0, 0.1145], ["N", 0.1667, 0.1667, 0.1145], ["N", 0.3333, 0.5, 0.1145], ["N", 0.5, 0.8333, 0.1145], ["N", 0.5, 0.3333, 0.1145], ["N", 0.6667, 0.6667, 0.1145], ["N", 0.8333, 1.0, 0.1145], ["N", 0.6667, 0.1667, 0.1145], ["N", 0.8333, 0.5, 0.1145], ["N", 0.0, 0.8333, 0.1145], ["N", 1.0, 0.3333, 0.1145], ["Ga", 0.1667, 0.6667, 0.1529], ["Ga", 0.3333, 1.0, 0.1529], ["Ga", 0.1667, 0.1667, 0.1529], ["Ga", 0.3333, 0.5, 0.1529], ["Ga", 0.5, 0.8333, 0.1529], ["Ga", 0.5, 0.3333, 0.1529], ["Ga", 0.6667, 0.6667, 0.1529], ["Ga", 0.8333, 1.0, 0.1529], ["Ga", 0.6667, 0.1667, 0.1529], ["Ga", 0.8333, 0.5, 0.1529], ["Ga", 0.0, 0.8333, 0.1529], ["Ga", 1.0, 0.3333, 0.1529], ["N", 0.0, 0.5, 0.1654], ["N", 0.1667, 0.8333, 0.1654], ["N", 0.0, 0.0, 0.1654], ["N", 0.1667, 0.3333, 0.1654], ["N", 0.3333, 0.6667, 0.1654], ["N", 0.3333, 0.1667, 0.1654], ["N", 0.5, 0.5, 0.1654], ["N", 0.6667, 0.8333, 0.1654], ["N", 0.5, 0.0, 0.1654], ["N", 0.6667, 0.3333, 0.1654], ["N", 0.8333, 0.6667, 0.1654], ["N", 0.8333, 0.1667, 0.1654], ["Ga", 0.0, 0.5, 0.2038], ["Ga", 0.1667, 0.8333, 0.2038], ["Ga", 0.0, 0.0, 0.2038], ["Ga", 0.1667, 0.3333, 0.2038], ["Ga", 0.3333, 0.6667, 0.2038], ["Ga", 0.3333, 0.1667, 0.2038], ["Ga", 0.5, 0.5, 0.2038], ["Ga", 0.6667, 0.8333, 0.2038], ["Ga", 0.5, 0.0, 0.2038], ["Ga", 0.6667, 0.3333, 0.2038], ["Ga", 0.8333, 0.6667, 0.2038], ["Ga", 0.8333, 0.1667, 0.2038], ["N", 0.1667, 0.6667, 0.2164], ["N", 0.3333, 1.0, 0.2164], ["N", 0.1667, 0.1667, 0.2164], ["N", 0.3333, 0.5, 0.2164], ["N", 0.5, 0.8333, 0.2164], ["N", 0.5, 0.3333, 0.2164], ["N", 0.6667, 0.6667, 0.2164], ["N", 0.8333, 1.0, 0.2164], ["N", 0.6667, 0.1667, 0.2164], ["N", 0.8333, 0.5, 0.2164], ["N", 0.0, 0.8333, 0.2164], ["N", 1.0, 0.3333, 0.2164], ["H", 0.3333, 1.0, 0.2364], ["H", 0.1667, 0.1667, 0.2364], ["H", 0.3333, 0.5, 0.2364], ["H", 0.5, 0.8333, 0.2364], ["H", 0.6667, 0.6667, 0.2364], ["H", 0.6667, 0.1667, 0.2364], ["H", 0.8333, 0.5, 0.2364], ["H", 0.0, 0.8333, 0.2364], ["H", 1.0, 0.3333, 0.2364], ["O", 0.1904, 0.2105, 0.9136], ["Ba", 0.9387, 0.6824, 0.6762], ["O", 0.5272, 0.3708, 0.8649], ["Ba", 0.7546, 0.2428, 0.8738], ["O", 0.5172, 0.517, 0.5901], ["O", 0.7951, 0.4505, 0.917], ["O", 0.544, 0.8059, 0.823], ["Ba", 0.9898, 0.2411, 0.6145], ["O", 0.635, 0.0794, 0.6494], ["Sc", 0.6645, 0.4898, 0.9407], ["O", 0.5041, 0.6685, 0.6345], ["O", 0.714, 0.71, 0.8591], ["O", 0.3515, 0.3807, 0.7165], ["O", 0.0322, 0.0938, 0.6485], ["Ba", 0.4876, 0.9341, 0.61], ["O", 0.8216, 0.6642, 0.9626], ["O", 0.0812, 0.6637, 0.873], ["O", 0.4767, 0.4001, 0.9163], ["Ba", 0.6919, 0.7374, 0.7896], ["Sc", 0.2021, 0.8329, 0.7273], ["O", 0.6504, 0.8254, 0.9624], ["O", 0.0143, 0.5099, 0.962], ["O", 0.5617, 0.9753, 0.776], ["Ba", 0.0915, 0.6244, 0.6105], ["O", 0.1101, 0.6537, 0.7086], ["O", 0.0577, 0.4681, 0.8068], ["Ba", 0.3214, 0.8964, 0.8728], ["O", 0.9053, 0.409, 0.584], ["Sc", 0.3837, 0.9925, 0.7736], ["Sc", 0.8555, 0.3539, 0.9443], ["O", 0.8455, 0.1767, 0.9629], ["O", 0.5144, 0.2908, 0.6764], ["Sc", 0.3441, 0.9787, 0.9437], ["O", 0.978, 0.9968, 0.9632], ["O", 0.1586, 0.4631, 0.7462], ["O", 0.3365, 0.1432, 0.7718], ["Sc", 0.669, 0.2479, 0.6708], ["Sc", 0.3588, 0.5448, 0.7341], ["Ba", 0.3104, 0.6496, 0.796], ["O", 0.1032, 0.9267, 0.7134], ["O", 0.203, 0.3648, 0.5868], ["Sc", 0.8107, 0.8292, 0.944], ["Sc", 0.9806, 0.2754, 0.8203], ["Ba", 0.4991, 0.2555, 0.7265], ["O", 0.4934, 0.9824, 0.9646], ["O", 0.9785, 0.1209, 0.7127], ["O", 0.7878, 0.7419, 0.6405], ["O", 0.6159, 0.9774, 0.8713], ["Ba", 0.1506, 0.4853, 0.8864], ["Ba", 0.0693, 0.9291, 0.7964], ["O", 0.4022, 0.9838, 0.7309], ["Ba", 0.0433, 0.9134, 0.6163], ["Ba", 0.7889, 0.9582, 0.6634], ["O", 0.1968, 0.8076, 0.7678], ["Ba", 0.031, 0.6928, 0.927], ["O", 0.8646, 0.9859, 0.9177], ["Sc", 0.5801, 0.5513, 0.8864], ["O", 0.426, 0.098, 0.9086], ["O", 0.7259, 0.2351, 0.7079], ["Ba", 0.2123, 0.1587, 0.6813], ["O", 0.2135, 0.8673, 0.5867], ["O", 0.173, 0.3249, 0.9622], ["Ba", 0.6505, 0.0186, 0.9266], ["O", 0.4577, 0.5858, 0.7685], ["Sc", 0.0013, 0.164, 0.9395], ["O", 0.9292, 0.2752, 0.9152], ["Sc", 0.5904, 0.0084, 0.8147], ["O", 0.249, 0.0976, 0.8626], ["O", 0.995, 0.0557, 0.5849], ["O", 0.1714, 0.8504, 0.9636], ["Sc", 0.3754, 0.2247, 0.8914], ["O", 0.6845, 0.3435, 0.9636], ["Ba", 0.9751, 0.5492, 0.7705], ["O", 0.8247, 0.4203, 0.6541], ["O", 0.4486, 0.6306, 0.8826], ["O", 0.8236, 0.6648, 0.589], ["O", 0.4102, 0.0099, 0.8149], ["O", 0.197, 0.4876, 0.6374], ["Ba", 0.3019, 0.7, 0.6694], ["O", 0.698, 0.6651, 0.9177], ["Ba", 0.8677, 0.5931, 0.8472], ["Sc", 0.9304, 0.93, 0.7241], ["O", 0.6652, 0.8593, 0.5885], ["O", 0.0024, 0.2863, 0.8583], ["O", 0.1517, 0.7888, 0.6493], ["Sc", 0.3276, 0.302, 0.9455], ["O", 0.9016, 0.9241, 0.7624], ["Ba", 0.7013, 0.4057, 0.6107], ["O", 0.0888, 0.1831, 0.808], ["O", 0.3181, 0.8088, 0.9207], ["O", 0.4521, 0.7016, 0.7085], ["O", 0.3297, 0.6712, 0.5886], ["O", 0.7772, 0.7957, 0.702], ["Ba", 0.9944, 0.3652, 0.7035], ["O", 0.3405, 0.1536, 0.9637], ["O", 0.4894, 0.4817, 0.9641], ["O", 0.7668, 0.1859, 0.8217], ["Ba", 0.5649, 0.5787, 0.6785], ["Sc", 0.5897, 0.7933, 0.8603], ["Ba", 0.1448, 0.2283, 0.7581], ["O", 0.8881, 0.6755, 0.8011], ["Ba", 0.3724, 0.2362, 0.8231], ["O", 0.557, 0.1666, 0.5767], ["Sc", 0.6687, 0.7051, 0.6088], ["Ba", 0.6199, 0.9599, 0.7281], ["Sc", 0.342, 0.5265, 0.6099], ["Ba", 0.0089, 0.0681, 0.8756], ["Ba", 0.4212, 0.6567, 0.9386]]}, "structure_after_r2scan": {"lattice_angstrom": [[9.567, 5.524, 0.0], [-9.567, 5.524, 0.0], [0.0, 0.0, 50.971]], "sites_fractional": [["Ga", 0.9822, 0.4834, 0.5515], ["Ga", 0.1699, 0.8369, 0.5527], ["Ga", 0.9995, 0.0052, 0.5524], ["Ga", 0.1764, 0.339, 0.5523], ["Ga", 0.3303, 0.669, 0.5523], ["Ga", 0.3335, 0.1675, 0.545], ["Ga", 0.5032, 0.5058, 0.5532], ["Ga", 0.6658, 0.8388, 0.5527], ["Ga", 0.5076, 0.023, 0.5492], ["Ga", 0.6592, 0.3145, 0.5496], ["Ga", 0.8318, 0.6674, 0.5527], ["Ga", 0.8416, 0.1676, 0.5436], ["N", 0.1565, 0.6597, 0.54], ["N", 0.3341, 0.0022, 0.5367], ["N", 0.1688, 0.1703, 0.5378], ["N", 0.3399, 0.5074, 0.5385], ["N", 0.4979, 0.8437, 0.5401], ["N", 0.5014, 0.3366, 0.5387], ["N", 0.6666, 0.6717, 0.5391], ["N", 0.8316, 0.9968, 0.5371], ["N", 0.6783, 0.1681, 0.534], ["N", 0.8218, 0.4943, 0.5385], ["N", 0.0012, 0.8363, 0.5396], ["N", 0.0086, 0.334, 0.5373], ["Ga", 0.1653, 0.6656, 0.501], ["Ga", 0.3325, 0.9984, 0.4986], ["Ga", 0.1651, 0.1672, 0.4994], ["Ga", 0.3349, 0.5015, 0.5004], ["Ga", 0.4999, 0.8342, 0.5008], ["Ga", 0.5014, 0.3362, 0.4994], ["Ga", 0.6669, 0.6673, 0.5007], ["Ga", 0.8326, 0.9972, 0.499], ["Ga", 0.6672, 0.1668, 0.497], ["Ga", 0.8321, 0.5004, 0.5002], ["Ga", 0.0, 0.8334, 0.5009], ["Ga", 0.0032, 0.3356, 0.4989], ["N", 0.0, 0.5, 0.487], ["N", 0.1667, 0.8333, 0.487], ["N", 0.0, 0.0, 0.487], ["N", 0.1667, 0.3333, 0.487], ["N", 0.3333, 0.6667, 0.487], ["N", 0.3333, 0.1667, 0.487], ["N", 0.5, 0.5, 0.487], ["N", 0.6667, 0.8333, 0.487], ["N", 0.5, 0.0, 0.487], ["N", 0.6667, 0.3333, 0.487], ["N", 0.8333, 0.6667, 0.487], ["N", 0.8333, 0.1667, 0.487], ["Ga", 0.0, 0.5, 0.4486], ["Ga", 0.1667, 0.8333, 0.4486], ["Ga", 0.0, 0.0, 0.4486], ["Ga", 0.1667, 0.3333, 0.4486], ["Ga", 0.3333, 0.6667, 0.4486], ["Ga", 0.3333, 0.1667, 0.4486], ["Ga", 0.5, 0.5, 0.4486], ["Ga", 0.6667, 0.8333, 0.4486], ["Ga", 0.5, 0.0, 0.4486], ["Ga", 0.6667, 0.3333, 0.4486], ["Ga", 0.8333, 0.6667, 0.4486], ["Ga", 0.8333, 0.1667, 0.4486], ["N", 0.1667, 0.6667, 0.436], ["N", 0.3333, 1.0, 0.436], ["N", 0.1667, 0.1667, 0.436], ["N", 0.3333, 0.5, 0.436], ["N", 0.5, 0.8333, 0.436], ["N", 0.5, 0.3333, 0.436], ["N", 0.6667, 0.6667, 0.436], ["N", 0.8333, 1.0, 0.436], ["N", 0.6667, 0.1667, 0.436], ["N", 0.8333, 0.5, 0.436], ["N", 0.0, 0.8333, 0.436], ["N", 1.0, 0.3333, 0.436], ["Ga", 0.1667, 0.6667, 0.3976], ["Ga", 0.3333, 1.0, 0.3976], ["Ga", 0.1667, 0.1667, 0.3976], ["Ga", 0.3333, 0.5, 0.3976], ["Ga", 0.5, 0.8333, 0.3976], ["Ga", 0.5, 0.3333, 0.3976], ["Ga", 0.6667, 0.6667, 0.3976], ["Ga", 0.8333, 1.0, 0.3976], ["Ga", 0.6667, 0.1667, 0.3976], ["Ga", 0.8333, 0.5, 0.3976], ["Ga", 0.0, 0.8333, 0.3976], ["Ga", 1.0, 0.3333, 0.3976], ["N", 0.0, 0.5, 0.385], ["N", 0.1667, 0.8333, 0.385], ["N", 0.0, 0.0, 0.385], ["N", 0.1667, 0.3333, 0.385], ["N", 0.3333, 0.6667, 0.385], ["N", 0.3333, 0.1667, 0.385], ["N", 0.5, 0.5, 0.385], ["N", 0.6667, 0.8333, 0.385], ["N", 0.5, 0.0, 0.385], ["N", 0.6667, 0.3333, 0.385], ["N", 0.8333, 0.6667, 0.385], ["N", 0.8333, 0.1667, 0.385], ["Ga", 0.0, 0.5, 0.3466], ["Ga", 0.1667, 0.8333, 0.3466], ["Ga", 0.0, 0.0, 0.3466], ["Ga", 0.1667, 0.3333, 0.3466], ["Ga", 0.3333, 0.6667, 0.3466], ["Ga", 0.3333, 0.1667, 0.3466], ["Ga", 0.5, 0.5, 0.3466], ["Ga", 0.6667, 0.8333, 0.3466], ["Ga", 0.5, 0.0, 0.3466], ["Ga", 0.6667, 0.3333, 0.3466], ["Ga", 0.8333, 0.6667, 0.3466], ["Ga", 0.8333, 0.1667, 0.3466], ["N", 0.1667, 0.6667, 0.3341], ["N", 0.3333, 1.0, 0.3341], ["N", 0.1667, 0.1667, 0.3341], ["N", 0.3333, 0.5, 0.3341], ["N", 0.5, 0.8333, 0.3341], ["N", 0.5, 0.3333, 0.3341], ["N", 0.6667, 0.6667, 0.3341], ["N", 0.8333, 1.0, 0.3341], ["N", 0.6667, 0.1667, 0.3341], ["N", 0.8333, 0.5, 0.3341], ["N", 0.0, 0.8333, 0.3341], ["N", 1.0, 0.3333, 0.3341], ["H", 0.3333, 1.0, 0.3141], ["H", 0.1667, 0.1667, 0.3141], ["H", 0.3333, 0.5, 0.3141], ["H", 0.5, 0.8333, 0.3141], ["H", 0.6667, 0.6667, 0.3141], ["H", 0.6667, 0.1667, 0.3141], ["H", 0.8333, 0.5, 0.3141], ["H", 0.0, 0.8333, 0.3141], ["H", 1.0, 0.3333, 0.3141], ["Ga", 0.0001, 0.4986, 0.9983], ["Ga", 0.1652, 0.8355, 0.999], ["Ga", 0.9985, 0.9977, 0.999], ["Ga", 0.1632, 0.3285, 0.9984], ["Ga", 0.3315, 0.6662, 0.0078], ["Ga", 0.3337, 0.1608, 1.0], ["Ga", 0.5011, 0.4956, 1.0], ["Ga", 0.6655, 0.8312, 0.9991], ["Ga", 0.5002, 0.9999, 0.0005], ["Ga", 0.6668, 0.3307, 0.9997], ["Ga", 0.8337, 0.6638, 0.9989], ["Ga", 0.8326, 0.1636, 0.999], ["N", 0.1639, 0.6663, 0.0124], ["N", 0.3328, 0.9964, 0.0133], ["N", 0.1667, 0.1647, 0.012], ["N", 0.3316, 0.497, 0.012], ["N", 0.501, 0.832, 0.0131], ["N", 0.4996, 0.3295, 0.0128], ["N", 0.6659, 0.6646, 0.0121], ["N", 0.8306, 0.9972, 0.0124], ["N", 0.6678, 0.1651, 0.0126], ["N", 0.8351, 0.4994, 0.0123], ["N", 0.9979, 0.8313, 0.0122], ["N", 0.0007, 0.3325, 0.0119], ["Ga", 0.1633, 0.6667, 0.0513], ["Ga", 0.333, 0.9998, 0.0509], ["Ga", 0.1664, 0.1659, 0.0503], ["Ga", 0.3329, 0.4968, 0.0513], ["Ga", 0.5028, 0.8357, 0.0517], ["Ga", 0.5002, 0.3321, 0.0507], ["Ga", 0.6673, 0.6667, 0.0503], ["Ga", 0.8334, 0.0001, 0.0504], ["Ga", 0.6676, 0.1673, 0.0506], ["Ga", 0.8334, 0.5002, 0.0503], ["Ga", 0.9992, 0.8332, 0.0503], ["Ga", 0.9999, 0.3331, 0.0501], ["N", 0.0, 0.5, 0.0635], ["N", 0.1667, 0.8333, 0.0635], ["N", 0.0, 0.0, 0.0635], ["N", 0.1667, 0.3333, 0.0635], ["N", 0.3333, 0.6667, 0.0635], ["N", 0.3333, 0.1667, 0.0635], ["N", 0.5, 0.5, 0.0635], ["N", 0.6667, 0.8333, 0.0635], ["N", 0.5, 0.0, 0.0635], ["N", 0.6667, 0.3333, 0.0635], ["N", 0.8333, 0.6667, 0.0635], ["N", 0.8333, 0.1667, 0.0635], ["Ga", 0.0, 0.5, 0.1019], ["Ga", 0.1667, 0.8333, 0.1019], ["Ga", 0.0, 0.0, 0.1019], ["Ga", 0.1667, 0.3333, 0.1019], ["Ga", 0.3333, 0.6667, 0.1019], ["Ga", 0.3333, 0.1667, 0.1019], ["Ga", 0.5, 0.5, 0.1019], ["Ga", 0.6667, 0.8333, 0.1019], ["Ga", 0.5, 0.0, 0.1019], ["Ga", 0.6667, 0.3333, 0.1019], ["Ga", 0.8333, 0.6667, 0.1019], ["Ga", 0.8333, 0.1667, 0.1019], ["N", 0.1667, 0.6667, 0.1145], ["N", 0.3333, 1.0, 0.1145], ["N", 0.1667, 0.1667, 0.1145], ["N", 0.3333, 0.5, 0.1145], ["N", 0.5, 0.8333, 0.1145], ["N", 0.5, 0.3333, 0.1145], ["N", 0.6667, 0.6667, 0.1145], ["N", 0.8333, 1.0, 0.1145], ["N", 0.6667, 0.1667, 0.1145], ["N", 0.8333, 0.5, 0.1145], ["N", 0.0, 0.8333, 0.1145], ["N", 1.0, 0.3333, 0.1145], ["Ga", 0.1667, 0.6667, 0.1529], ["Ga", 0.3333, 1.0, 0.1529], ["Ga", 0.1667, 0.1667, 0.1529], ["Ga", 0.3333, 0.5, 0.1529], ["Ga", 0.5, 0.8333, 0.1529], ["Ga", 0.5, 0.3333, 0.1529], ["Ga", 0.6667, 0.6667, 0.1529], ["Ga", 0.8333, 1.0, 0.1529], ["Ga", 0.6667, 0.1667, 0.1529], ["Ga", 0.8333, 0.5, 0.1529], ["Ga", 0.0, 0.8333, 0.1529], ["Ga", 1.0, 0.3333, 0.1529], ["N", 0.0, 0.5, 0.1654], ["N", 0.1667, 0.8333, 0.1654], ["N", 0.0, 0.0, 0.1654], ["N", 0.1667, 0.3333, 0.1654], ["N", 0.3333, 0.6667, 0.1654], ["N", 0.3333, 0.1667, 0.1654], ["N", 0.5, 0.5, 0.1654], ["N", 0.6667, 0.8333, 0.1654], ["N", 0.5, 0.0, 0.1654], ["N", 0.6667, 0.3333, 0.1654], ["N", 0.8333, 0.6667, 0.1654], ["N", 0.8333, 0.1667, 0.1654], ["Ga", 0.0, 0.5, 0.2038], ["Ga", 0.1667, 0.8333, 0.2038], ["Ga", 0.0, 0.0, 0.2038], ["Ga", 0.1667, 0.3333, 0.2038], ["Ga", 0.3333, 0.6667, 0.2038], ["Ga", 0.3333, 0.1667, 0.2038], ["Ga", 0.5, 0.5, 0.2038], ["Ga", 0.6667, 0.8333, 0.2038], ["Ga", 0.5, 0.0, 0.2038], ["Ga", 0.6667, 0.3333, 0.2038], ["Ga", 0.8333, 0.6667, 0.2038], ["Ga", 0.8333, 0.1667, 0.2038], ["N", 0.1667, 0.6667, 0.2164], ["N", 0.3333, 1.0, 0.2164], ["N", 0.1667, 0.1667, 0.2164], ["N", 0.3333, 0.5, 0.2164], ["N", 0.5, 0.8333, 0.2164], ["N", 0.5, 0.3333, 0.2164], ["N", 0.6667, 0.6667, 0.2164], ["N", 0.8333, 1.0, 0.2164], ["N", 0.6667, 0.1667, 0.2164], ["N", 0.8333, 0.5, 0.2164], ["N", 0.0, 0.8333, 0.2164], ["N", 1.0, 0.3333, 0.2164], ["H", 0.3333, 1.0, 0.2364], ["H", 0.1667, 0.1667, 0.2364], ["H", 0.3333, 0.5, 0.2364], ["H", 0.5, 0.8333, 0.2364], ["H", 0.6667, 0.6667, 0.2364], ["H", 0.6667, 0.1667, 0.2364], ["H", 0.8333, 0.5, 0.2364], ["H", 0.0, 0.8333, 0.2364], ["H", 1.0, 0.3333, 0.2364], ["O", 0.1879, 0.2012, 0.9137], ["Ba", 0.9167, 0.6403, 0.6769], ["O", 0.5243, 0.3526, 0.8649], ["Ba", 0.7522, 0.2187, 0.8729], ["O", 0.5147, 0.5114, 0.5898], ["O", 0.7911, 0.4487, 0.917], ["O", 0.5508, 0.7886, 0.822], ["Ba", 0.9941, 0.2394, 0.6164], ["O", 0.5878, 0.0165, 0.6565], ["Sc", 0.6626, 0.4855, 0.941], ["O", 0.5058, 0.6663, 0.634], ["O", 0.7185, 0.6934, 0.86], ["O", 0.3248, 0.3384, 0.7181], ["O", 0.0177, 0.0814, 0.6508], ["Ba", 0.4884, 0.9201, 0.6106], ["O", 0.8214, 0.6607, 0.9625], ["O", 0.0824, 0.6433, 0.8727], ["O", 0.4739, 0.3892, 0.9162], ["Ba", 0.6685, 0.6872, 0.7888], ["Sc", 0.1843, 0.8083, 0.7288], ["O", 0.6497, 0.821, 0.9626], ["O", 0.0087, 0.5025, 0.9622], ["O", 0.5565, 0.9633, 0.7747], ["Ba", 0.0932, 0.6237, 0.6104], ["O", 0.1016, 0.6352, 0.7086], ["O", 0.0583, 0.4305, 0.8051], ["Ba", 0.3251, 0.8804, 0.8734], ["O", 0.9075, 0.4066, 0.584], ["Sc", 0.3716, 0.9649, 0.7739], ["Sc", 0.8503, 0.3477, 0.944], ["O", 0.8429, 0.173, 0.9629], ["O", 0.4889, 0.2555, 0.6778], ["Sc", 0.3431, 0.9712, 0.944], ["O", 0.9746, 0.9929, 0.9636], ["O", 0.1182, 0.4068, 0.7426], ["O", 0.3254, 0.1158, 0.773], ["Sc", 0.6372, 0.205, 0.6723], ["Sc", 0.3259, 0.5044, 0.7342], ["Ba", 0.3011, 0.6365, 0.799], ["O", 0.0862, 0.907, 0.7169], ["O", 0.2027, 0.3632, 0.5872], ["Sc", 0.8094, 0.8233, 0.944], ["Sc", 0.9762, 0.2423, 0.8206], ["Ba", 0.4874, 0.2354, 0.7295], ["O", 0.4949, 0.9843, 0.9653], ["O", 0.9156, 0.0607, 0.7131], ["O", 0.7807, 0.7116, 0.6404], ["O", 0.6129, 0.955, 0.8722], ["Ba", 0.1477, 0.461, 0.8867], ["Ba", 0.0465, 0.8818, 0.7965], ["O", 0.3843, 0.9585, 0.7313], ["Ba", 0.0352, 0.9031, 0.6174], ["Ba", 0.7714, 0.9192, 0.6653], ["O", 0.1854, 0.7755, 0.7688], ["Ba", 0.0361, 0.6832, 0.9266], ["O", 0.8654, 0.9793, 0.9176], ["Sc", 0.5791, 0.535, 0.886], ["O", 0.4285, 0.0873, 0.9093], ["O", 0.7057, 0.2118, 0.7091], ["Ba", 0.2023, 0.1183, 0.6829], ["O", 0.2107, 0.8664, 0.5872], ["O", 0.171, 0.3187, 0.962], ["Ba", 0.6453, 0.0071, 0.9272], ["O", 0.421, 0.551, 0.7691], ["Sc", 0.9983, 0.1574, 0.939], ["O", 0.9257, 0.2694, 0.9153], ["Sc", 0.588, 0.9856, 0.8131], ["O", 0.2467, 0.074, 0.8643], ["O", 0.9937, 0.0531, 0.5856], ["O", 0.1687, 0.8437, 0.9636], ["Sc", 0.3753, 0.2111, 0.8918], ["O", 0.683, 0.3408, 0.964], ["Ba", 0.9615, 0.4996, 0.7691], ["O", 0.7967, 0.366, 0.6535], ["O", 0.447, 0.6116, 0.8803], ["O", 0.8244, 0.6614, 0.5885], ["O", 0.4008, 0.9743, 0.8152], ["O", 0.1983, 0.4912, 0.6374], ["Ba", 0.3052, 0.7102, 0.6707], ["O", 0.6815, 0.6583, 0.9188], ["Ba", 0.8602, 0.566, 0.8479], ["Sc", 0.8989, 0.8828, 0.7252], ["O", 0.6669, 0.8528, 0.5886], ["O", 0.999, 0.2618, 0.8585], ["O", 0.1313, 0.7757, 0.6501], ["Sc", 0.324, 0.2928, 0.9454], ["O", 0.8771, 0.8784, 0.7636], ["Ba", 0.7021, 0.4003, 0.6109], ["O", 0.075, 0.1378, 0.8099], ["O", 0.3216, 0.7991, 0.9218], ["O", 0.4283, 0.658, 0.7081], ["O", 0.331, 0.6706, 0.5884], ["O", 0.7603, 0.7346, 0.7023], ["Ba", 0.9736, 0.3186, 0.7004], ["O", 0.3375, 0.1461, 0.9639], ["O", 0.4866, 0.4733, 0.9643], ["O", 0.7644, 0.1598, 0.8218], ["Ba", 0.536, 0.5407, 0.679], ["Sc", 0.5934, 0.7769, 0.8597], ["Ba", 0.1176, 0.1846, 0.7587], ["O", 0.8646, 0.6251, 0.8005], ["Ba", 0.3573, 0.2026, 0.8232], ["O", 0.559, 0.1647, 0.5775], ["Sc", 0.6667, 0.694, 0.6087], ["Ba", 0.6082, 0.9434, 0.7273], ["Sc", 0.3426, 0.526, 0.6101], ["Ba", 0.0058, 0.0436, 0.8752], ["Ba", 0.4308, 0.6436, 0.936]]}, "definitions": "The barrier for holes is the channel's valence edge less the insulator's, and that for electrons is the insulator's conduction edge less the channel's. By our own rule, the glass's valence edge passes over one filled level for every 20 anions, which in oxides usually puts it 0.2 to 0.7 eV under the highest, and with nitrogen can put it further. Its conduction edge passes over up to as many empty levels that are spread over fewer than ten atoms.", "run_times": ["r²SCAN and HSE06 on the channel's crystal (4 atoms): 11 s on 16 vCPUs (Intel Xeon).", "melt, quench and vibrations of the glass with PET-MAD, 6 runs (99 atoms): 2,919 to 3,101 s each on 4 vCPUs (AMD EPYC).", "r²SCAN relaxation of the glass in the DFT code, 6 runs (99 atoms): 276 to 1,023 s each on 16 vCPUs (AMD EPYC, Intel Xeon).", "levels of the glass in the DFT code, once with HSE06 and twice with dielectric-dependent PBE0, 6 runs (99 atoms): 337 to 772 s each on 16 vCPUs (AMD EPYC, Intel Xeon).", "melt and quench of the insulator on the channel with PET-MAD, 10 runs (276 atoms): 1,122 to 2,822 s each on 16 vCPUs (AMD EPYC).", "r²SCAN relaxation of the stack in the DFT code, 10 runs (366 atoms): 577 to 1,699 s each on 16 vCPUs (AMD EPYC, Intel Xeon)."]}